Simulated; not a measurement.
{"step": "CH3CCH* → CH3CC* + H*", "face": "Al₃Sc(111)", "about": "Part of a network of reactions for the thermal atomic layer deposition of Al3Sc on itself. The slab was cut from the crystal at rev-vdW-DF2's lattice (a = 4.094 Å), and is 7.3 Å thick, with its lowest 50% of atoms held and Al and Sc outermost. In rev-vdW-DF2 it had the lowest surface energy of 9 endings of 5 low-index faces that aren't polar, each in its smallest cell, at chemical potentials midway between those of the film's equilibria with its two neighbouring solids. In rev-vdW-DF2's tests of this slab with Cl, CO and an adatom, a finer k-mesh than the energies' moved an energy of adsorption by up to 0.03 eV (2.3%), a wider cell (where the site was the same) by 0.04 eV (2.8%), and more held layers by 0.11 eV (7.6%), where the percentages are of those energies' mean size.", "method": "Plane-wave PAW DFT in our DFT code. rev-vdW-DF2 made the structures and vibrations, from starts that learned potentials proposed, and r²SCAN+rVV10, optB88-vdW and RPBE are single points on those structures. optB88-vdW is close kin to rev-vdW-DF2, so their agreement shows little, and RPBE has no dispersion, so it binds large fragments too weakly. A star marks what is adsorbed. Each fragment is alone in its cell on a clean face, where a film that grows is crowded and rough. Energies are electronic, with no zero-point energy unless they say so. The slab is Al48Sc16, with its lowest 32 atoms held, in a cell of 1.16 nm² by 25 Å, with a dipole correction. Its k-mesh is 2×2 shifted for structures and 3×3 shifted for energies, which are extrapolated from a Gaussian smearing of 0.2 eV. Each energy had a search for lower electronic states. rev-vdW-DF2's also tested for a magnet, and the other methods have spin only where it found one. Wavenumbers are with the slab held still, so by the reduced mass the stretch of a bond to one of its atoms is too low, by up to about half where that atom is much the lighter. Reactants and products are each at their lowest found, and apart, from runs that aren't among those timed here. Free molecules and solids were relaxed in rev-vdW-DF2 too, in cells and meshes of their own, and each method has one cutoff for them and the slab. Atoms count as bonded within 1.22 times the sum of their covalent radii plus 0.1 Å, and hollows of different stacking aren't told apart.", "search": "The learned potential PET-MAD began 18 scans and 40 guesses with the bonds half made, and refined the lowest, which it also tried at 24 other places. Another learned potential climbed from 32 copies of the lowest tops. DFT tried 4 of the lowest paths, and a lower one may exist. Moves between sites and conformers are taken to be faster than the step. One calculator jumped between all these structures, which is the likely cause of any warning on its trajectory's energy.", "known_errors": ["Against 15 barriers of small molecules on Ru, Rh, Ir and NiAl, derived from measurements (three are those of functionals that match molecular beams, one of them RPBE), the mean absolute error was 0.41 eV (46% of the mean size) in rev-vdW-DF2, 0.50 (55%) in r²SCAN+rVV10, 0.35 (39%) in optB88-vdW and 0.16 (18%) in RPBE. On average rev-vdW-DF2 put the 7 from the gas 0.56 eV (77%) too low, the 5 splittings on the surface 0.29 eV (31%) too low and the 3 recombinations 0.28 eV (22%) too high. In rev-vdW-DF2, 29 differences between them of over 0.2 eV (0.87 on average) were 58% off, and 86% had the right sign. So rev-vdW-DF2 missed our pass mark (0.2 eV and 25%, with differences under 50% off and 85% right in sign). RPBE met it. Trends between faces are barely tested. No measured case had a halogen, a precursor or a large ligand, or was on Mo or a silicide.", "A random 162 steps were searched again on PET-MAD alone, about three times as hard and from another seed. In rev-vdW-DF2 its top was over 0.1 eV lower (about 14% of a typical barrier) in 24, and that much higher in 11. Only 10 of the lower ones were converged saddles that lead to the products, and those were at most 0.5 eV lower.", "As a test of the program alone, VASP made r²SCAN+rVV10 single points on the same structures for 1099 steps of smaller fragments without spin. Its barriers differed from our DFT code's by a mean 0.004 eV (0.6% of their mean size), and by at most 0.03."], "outcome": "The top is a saddle that was converged on DFT's forces, with a negative curvature along its mode. DFT relaxations from its two sides gave the structures before and after it. Those could stop at 0.05 eV/Å, so either may be a shelf and no true minimum.", "top_above_the_reactants_eV": {"rev-vdW-DF2": 1.39, "r²SCAN+rVV10": 1.46, "optB88-vdW": 1.41, "RPBE": 1.45, "range": "0.07 eV, 5% of their mean size (0.07 eV without RPBE)"}, "top_above_the_free_molecule_eV": {"rev-vdW-DF2": -0.83, "r²SCAN+rVV10": -0.91, "optB88-vdW": -0.83, "RPBE": 0.02, "range": "0.93 eV, 144% of their mean size (0.08 eV without RPBE)", "signs": "too near zero to tell"}, "reaction_energy_eV": {"rev-vdW-DF2": 0.34, "r²SCAN+rVV10": 0.22, "optB88-vdW": 0.31, "RPBE": 0.58, "range": "0.36 eV, 99% of their mean size (0.12 eV without RPBE)", "signs": "agree"}, "rates": {"about": "By transition-state theory, at kT/h over the highest in free energy of the top and the two sides, with no tunnelling, diffusion or count of equivalent paths. Where two fragments meet, a constant is per site, and is to be multiplied by both coverages. The adsorbate's atoms vibrate harmonically on a rigid slab, with imaginary modes and those under 50 cm⁻¹ raised to that, which understates the entropy of what is loosely bound.", "°C": [200, 300, 400], "forward": {"rev-vdW-DF2_zero_point_change_to_the_top_eV": -0.17, "rev-vdW-DF2_prefactor_over_the_top_at_300_°C_per_s": "9.7e+12", "log10_rate_constant_per_s": {"rev-vdW-DF2": [-0.1, 2.3, 3.9], "r²SCAN+rVV10": [-0.8, 1.7, 3.4], "optB88-vdW": [-0.3, 2.1, 3.8], "RPBE": [-0.7, 1.8, 3.5], "range": [0.7, 0.6, 0.5], "range_without_RPBE": [0.7, 0.6, 0.5]}}, "backward": {"rev-vdW-DF2_zero_point_change_to_the_top_eV": -0.03, "rev-vdW-DF2_prefactor_over_the_top_at_300_°C_per_s": "2.2e+13", "log10_rate_constant_per_s": {"rev-vdW-DF2": [2.4, 4.4, 5.7], "r²SCAN+rVV10": [0.4, 2.8, 4.4], "optB88-vdW": [1.8, 3.9, 5.4], "RPBE": [4.3, 6.0, 7.1], "range": [3.9, 3.2, 2.7], "range_without_RPBE": [2.0, 1.6, 1.3]}}, "from_the_gas": {"about": "Of an ideal gas that is trapped at every collision, and then either leaves or takes this step, on 15 sites a nm².", "collisions_per_site_and_s_at_10_Pa": [13000.0, 12000.0, 11000.0], "log10_chance_per_collision": {"rev-vdW-DF2": [0.0, 0.0, 0.0], "r²SCAN+rVV10": [0.0, 0.0, 0.0], "optB88-vdW": [0.0, 0.0, 0.0], "RPBE": [-3.2, -3.3, -3.3], "range": [3.2, 3.3, 3.3], "range_without_RPBE": [0.0, 0.0, 0.0]}}}, "in_rev-vdW-DF2": {"apart": {"CH3CCH*": "C to 1 Al and 1 Sc (×2)", "CH3CC*": "C to 3 Al and 1 Sc; C to 2 Al and 1 Sc", "H*": "H to 2 Al and 1 Sc"}, "along_the_path": {"before": {"eV_against_the_top_on_the_structures_mesh": -1.38, "parting_C1–H2_Å": 1.1, "bonded": "C to 1 Al and 1 Sc (×2)"}, "top": {"eV_against_the_top_on_the_structures_mesh": 0.0, "parting_C1–H2_Å": 1.57, "bonded": "C to 2 Al and 1 Sc; H to 1 Al and 1 Sc; C to 1 Al and 1 Sc"}, "after": {"eV_against_the_top_on_the_structures_mesh": -0.76, "parting_C1–H2_Å": 3.1, "bonded": "C to 2 Al and 1 Sc; H to 2 Al and 1 Sc; C to 1 Al and 1 Sc"}}, "at_the_top": {"bonds_to_the_slab_Å": {"C1–Al(s)": [1.97, 2.52], "C1–Sc(s)": [2.25], "H2–Al(s)": [2.02], "H2–Sc(s)": [2.06], "C3–Al(s)": [2.06], "C3–Sc(s)": [2.63]}, "own_bonds_Å": {"C1–C3": 1.33, "C3–C4": 1.49, "C4–H5": 1.1, "C4–H6": 1.1, "C4–H7": 1.1}, "bader_charge_e": -1.9, "bader_charges_e": {"C1": -0.95, "H2": -0.39, "C3": -0.66, "C4": 0.05, "H5": 0.03, "H6": 0.01, "H7": 0.02}, "work_function_eV": {"clean": 4.43, "with_it": 4.19}, "d_band_centre_of_the_bonded_atoms_when_clean_eV": 1.95, "largest_move_of_a_slab_atom_Å": 0.16, "wavenumbers_cm-1": "1105i 98 148 149 236 272 312 387 526 811 914 967 1029 1046 1340 1412 1421 1534 2911 2968 3006", "structure_Å": "C1 0.00 0.00 1.26; H2 0.57 -1.46 1.25; C3 0.68 1.04 1.74; C4 1.40 1.31 3.02; H5 0.66 1.51 3.81; H6 2.06 2.19 2.94; H7 2.00 0.44 3.33; Sc(s) 1.66 -0.45 -0.18; Al(s) -1.38 -0.45 -0.07; Al(s) 0.28 2.22 0.10; Al(s) 0.24 -3.00 -0.02"}}, "notes": ["No barrier was sought between the gas and its adsorbed state."], "run_times": ["a search for a fragment's poses with the learned potential PET-MAD (71 atoms): 315 s on 16 vCPUs (Intel Xeon).", "a search for a step's saddles with the learned potential PET-MAD (71 atoms): 698 s on 16 vCPUs (Intel Xeon).", "rev-vdW-DF2 search for a saddle and its ends in our DFT code, with the learned potential PET-MAD choosing the steps, 2 runs (71 atoms): 385 to 613 s each on 16 vCPUs (AMD EPYC, Intel Xeon).", "rev-vdW-DF2 relaxation of a slab in our DFT code (64 atoms): 17 s on 16 vCPUs (AMD EPYC).", "rev-vdW-DF2 single point on a slab in our DFT code, with a search for lower electronic states, 3 runs (64 to 71 atoms): 14 to 444 s each on 16 vCPUs (AMD EPYC, Intel Xeon).", "r²SCAN+rVV10 single point on a slab in our DFT code, with a search for lower electronic states, 2 runs (64 to 71 atoms): 59 to 69 s each on 16 vCPUs (AMD EPYC).", "optB88-vdW single point on a slab in our DFT code, with a search for lower electronic states, 2 runs (64 to 71 atoms): 23 to 24 s each on 16 vCPUs (AMD EPYC).", "RPBE single point on a slab in our DFT code, with a search for lower electronic states, 2 runs (64 to 71 atoms): 12 to 29 s each on 16 vCPUs (AMD EPYC, Intel Xeon).", "searches for saddles and their ends with a learned potential, and not DFT (71 atoms): 16 s on one shared H100.", "rev-vdW-DF2 force constants of an adsorbate by finite differences in our DFT code, 2 runs (71 atoms): 166 to 216 s each on 16 vCPUs (AMD EPYC)."]}